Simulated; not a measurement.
{"fragment": "AlH(acac)", "formula": "AlC5H8O2", "abbreviations": {"acac": "acetylacetonate, C5H7O2"}, "face": "θ-CuAl₂(001)", "about": "Part of a network of reactions for the thermal atomic layer deposition of CuAl2 on itself. The slab was cut from the crystal at rev-vdW-DF2's lattice (a = 6.044, c = 4.870 Å), and is 7.1 Å thick, with its lowest 55% of atoms held and Al outermost. In rev-vdW-DF2 it had the lowest surface energy of 29 endings of 9 low-index faces that aren't polar, each in its smallest cell, at chemical potentials midway between those of the film's equilibria with its two neighbouring solids. In rev-vdW-DF2's tests of this slab with Cl, CO and an adatom, a finer k-mesh than the energies' moved an energy of adsorption by up to 0.07 eV (5.8%), a wider cell (where the site was the same) by 0.02 eV (1.8%), and more held layers by 0.10 eV (8.0%), where the percentages are of those energies' mean size. The film is taken to be this form of the crystal, though it may grow in another, or be amorphous.", "method": "Plane-wave PAW DFT. rev-vdW-DF2 made the structures and vibrations, from starts that learned potentials proposed, and r²SCAN+rVV10, optB88-vdW and RPBE are single points on those structures. optB88-vdW is close kin to rev-vdW-DF2, so their agreement shows little, and RPBE has no dispersion, so it binds large fragments too weakly. A star marks what is adsorbed. Each fragment is alone in its cell on a clean face, where a film that grows is crowded and rough. Energies are electronic, with no zero-point energy unless they say so. The slab is Al64Cu24, with its lowest 48 atoms held, in a cell of 1.46 nm² by 25 Å, with a dipole correction. Its k-mesh is 3×3 for structures and 3×3 for energies, which are extrapolated from a Gaussian smearing of 0.2 eV. Each energy had a search for lower electronic states. rev-vdW-DF2's also tested for a magnet, and the other methods have spin only where it found one. Free molecules and solids were relaxed in rev-vdW-DF2 too, in cells and meshes of their own, and each method has one cutoff for them and the slab. Atoms count as bonded within 1.22 times the sum of their covalent radii plus 0.1 Å, and hollows of different stacking aren't told apart. Wavenumbers are with the slab held still, so by the reduced mass the stretch of a bond to one of its atoms is too low, by up to about half where that atom is much the lighter.", "search": "The learned potential PET-MAD relaxed 112 starts, which were made by docking it at random sites. It then tried 96 changes to the lowest. Another learned potential relaxed 144 more starts. DFT relaxed 5 of the proposed structures.", "known_errors": ["Against 9 binding energies of H, O and small molecules on Ru, Rh and Ir, derived from measurements, the mean absolute error was 0.33 eV (29% of the mean size) in rev-vdW-DF2, 0.49 (43%) in r²SCAN+rVV10, 0.33 (29%) in optB88-vdW and 0.29 (25%) in RPBE. In rev-vdW-DF2, all of them were too strong. RPBE's error is mostly that of NH₃ and two alkanes, which it binds too weakly or not at all. In rev-vdW-DF2, 7 differences between them of over 0.2 eV (0.61 on average) were 25% off, and 100% had the right sign. So rev-vdW-DF2 missed our pass mark (0.2 eV and 25%, with differences under 50% off and 85% right in sign). Trends between faces are barely tested. No measured case had a halogen, a precursor or a large ligand, or was on Mo or a compound.", "In all 26 whole reactions that were checked against tabulated enthalpies (of metal halides, carbonyls and RuO₄), all four methods put the way from the gaseous precursor to the film too far uphill, by a mean 1.6 to 1.9 eV a molecule (47% to 57% of the mean size). Their spread doesn't show this error, and how it's shared among the steps is unknown.", "A random 75 early fragments were searched again, about three times as hard and from another seed. In rev-vdW-DF2 that found a state over 0.1 eV lower (3% of a mean formation energy) in 6 of them, by at most 0.8 eV. The larger ones among them had had about 50 to 65 starts on PET-MAD, where later ones have 112."], "first_starts_that_became_something_else_on_PET-MAD": {"Al(acac)* + H*": 8, "AlH(cyclo[C(CH3)(O)C(CH3)(O)CH])*": 3, "AlHO(CH3CCHC(CH3)O)*": 1, "Al(OH)* + CH3CCHC(CH3)O*": 1}, "formation_energy_eV": {"reaction": "Al(solid) + 5 CH4(g) + 2 H2O(g) → AlH(acac)* + 8 H2(g)", "rev-vdW-DF2": 2.22, "r²SCAN+rVV10": 2.79, "optB88-vdW": 1.7, "RPBE": 4.52, "range": "2.82 eV, 100% of their mean size (1.09 eV without RPBE)", "signs": "agree"}, "in_rev-vdW-DF2": {"bonded": "Al to 3 Al; O to 1 Al (×2); C to 1 Al", "bonds_to_the_slab_Å": {"Al1–Al(s)": [2.6, 3.06, 3.09], "O7–Al(s)": [1.86], "C10–Al(s)": [2.1], "O15–Al(s)": [1.84]}, "own_bonds_Å": {"C2–C6": 1.49, "Al1–O7": 1.89, "C6–O7": 1.41, "C6–C8": 1.34, "C8–C10": 1.48, "C10–C11": 1.52, "Al1–O15": 1.87, "C10–O15": 1.51, "Al1–H16": 1.59}, "bader_charge_e": "not given, as its basins were doubtful", "work_function_eV": {"clean": 4.06, "with_it": 3.95}, "largest_move_of_a_slab_atom_Å": 0.76, "poses_and_their_eV_above_it_on_the_structures_mesh": [["Al to 3 Al; O to 1 Al (×2); C to 1 Al", 0.0], ["Al to 3 Al; C to 1 Al; O to 1 Al (×2)", 0.01], ["Al to 3 Al and 1 Cu; C to 1 Al; O to 1 Al (×2)", 0.26], ["Al to 3 Al and 1 Cu; O to 1 Al; C to 1 Al; O to 2 Al", 0.39], ["Al to 4 Al and 1 Cu; C to 1 Al (×2); O to 1 Al; H to 1 Al", 0.53]], "structure_Å": "Al1 0.00 0.00 2.43; C2 -0.54 -3.62 3.74; H3 0.09 -4.29 4.33; H4 -1.21 -3.06 4.42; H5 -1.19 -4.23 3.09; C6 0.28 -2.68 2.93; O7 -0.49 -1.80 2.13; C8 1.62 -2.55 2.94; H9 2.17 -3.23 3.59; C10 2.46 -1.63 2.13; C11 3.71 -1.22 2.89; H12 3.45 -0.68 3.82; H13 4.35 -0.57 2.28; H14 4.29 -2.11 3.17; O15 1.72 -0.35 1.78; H16 -0.04 0.24 4.01; Al(s) -1.06 1.17 0.37; Al(s) -0.62 -2.11 0.29; Al(s) 2.02 0.40 0.12; Al(s) 2.83 -2.62 0.32"}, "notes_on_the_results": {"doubts": ["It moves an atom of the slab by 0.76 Å, so it doesn't simply lie on the face as that was cut."]}, "run_times": ["a search for a fragment's poses with the learned potential PET-MAD (104 atoms): 937 s on 16 vCPUs (AMD EPYC).", "relaxations with a learned potential, and not DFT (104 atoms): 27 s on one shared H100.", "rev-vdW-DF2 relaxation of a slab, 6 runs (88 to 104 atoms): 45 to 311 s each on 16 vCPUs (AMD EPYC).", "rev-vdW-DF2 single point on a slab, with a search for lower electronic states, 3 runs (88 to 104 atoms): 29 to 383 s each on 16 vCPUs (AMD EPYC).", "r²SCAN+rVV10 single point on a slab, with a search for lower electronic states, 2 runs (88 to 104 atoms): 112 to 167 s each on 16 vCPUs (AMD EPYC).", "optB88-vdW single point on a slab, with a search for lower electronic states, 2 runs (88 to 104 atoms): 32 to 65 s each on 16 vCPUs (AMD EPYC).", "RPBE single point on a slab, with a search for lower electronic states, 2 runs (88 to 104 atoms): 34 to 62 s each on 16 vCPUs (AMD EPYC).", "rev-vdW-DF2 force constants of an adsorbate by finite differences in the DFT code, 3 runs (104 atoms): 856 to 1,304 s each on 16 vCPUs (AMD EPYC)."]}